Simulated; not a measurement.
{"formula": "In3PaSn2Te6", "space_group": "C2/m", "property": "Mössbauer parameters", "of": {"nucleus": "119Sn"}, "method": {"name": "r²SCAN+rVV10", "program": "dft", "known_error": "In our tests its isomer shifts missed 27 measured ones by 0.12 mm/s on average, and its splittings were typically a quarter off, and too large for tin(II)."}, "notes": ["The parameters are for atoms at rest. Velocities are for the γ ray of 23.87 keV. The splitting has the sign of eQVzz, for the excited level's tabulated quadrupole moment Q of −132 mb (Stone, IAEA, INDC(NDS)-0833, 2021).", "The isomer shift is against CaSnO₃ or SnO₂, from the density at the nucleus by a straight line that is fitted to the measured shifts of 27 sites. How well it ranks similar crystals hasn't been tested.", "Spin–orbit coupling is left out, which can move the gradients at and beside In, Pa, Sn and Te. In our tests it moved some heavy elements' by next to nothing, and Bi's in Bi₂Se₃ by over half.", "The remaining notes are on the crystal's structure and ground state.", "Few compounds of Pa have been made, so a missing competing phase is likelier than usual.", "With spin–orbit coupling a gap in r²SCAN+rVV10 is usually too narrow, so it needn't be nearer the real one than the gap without."], "caution": "The crystal's structure or ground state is in some doubt; see the notes after the results.", "values": {"sites": {"Sn": {"isomer_shift_mm_per_s": 3.62, "quadrupole_splitting_mm_per_s": 0.18, "Vzz_1e21_V_per_m2": -2.14, "asymmetry": 0.4, "Vzz_axis": "at 61° to its shortest bond (to Te)"}}}, "structure": {"cell": {"a": 7.804, "b": 13.425, "c": 8.104, "beta": 108.41}, "sites": [["In", "2a", 0, 0, 0], ["In", "4g", 0, 0.3316, 0], ["Pa", "2d", 0, 0.5, 0.5], ["Sn", "4h", 0, 0.1668, 0.5], ["Te", "4i", 0.2615, 0, 0.7323], ["Te", "8j", 0.233, 0.3411, 0.7246]], "relaxed_in": "r²SCAN+rVV10", "starting_structure": "a calculated one from the Alexandria database"}, "ground_state": {"method": "r²SCAN+rVV10", "program": "dft", "energy_above_hull_meV_per_atom": 64, "magnetic_order": "none"}, "notes_on_the_results": {"notes": ["By Löwdin's projections, Sn's valence shell holds 1.91 s and 1.88 p electrons, of which the p orbital along the axis of Vzz holds 0.64 electrons, and the two across it 0.62 each on average. These counts move charge from anions to cations, so they compare only between sites with like neighbours, and to about 0.03 electron. In our tests an imbalance of under 0.2 electron followed the gradient poorly. In a few test crystals an s electron was worth about +3.6 mm/s of shift, and a p electron −0.4.", "The remaining notes are on the crystal's structure and ground state.", "In r²SCAN+rVV10, a gap as narrow as this crystal's is often half the real one, or less."]}, "run_times": {"this_property": ["r²SCAN+rVV10 single point with electric field gradients (12 atoms, 96 k-points): 18 s on 16 vCPUs (AMD EPYC).", "r²SCAN+rVV10 single point (12 atoms, 96 k-points): 31 s on 16 vCPUs (Intel Xeon).", "Together these used 13 vCPU-minutes."]}}